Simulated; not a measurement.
{"formula": "Cs2Ag2PbF6", "space_group": "C2/m", "property": "spin–orbit splittings at the band edges", "method": {"name": "r²SCAN with spin–orbit coupling", "program": "dft", "known_error": "In our tests on 11 semiconductors with no atom heavier than tellurium, r²SCAN's split-off energies were typically 5% under the measured ones (in Carrier and Wei, arXiv:cond-mat/0403409), while its gaps are usually too narrow, and its spin splittings have had only one test against measurement (Sakano et al., arXiv:1205.3005)."}, "notes": ["The bands, and so the gap, were made self-consistent with spin–orbit coupling, with no atom moved.", "The crystal has an inversion, which with time reversal keeps every level twofold, so no band's spins are split.", "Coordinates of k are in the reciprocal axes of the conventional cell.", "The remaining notes are on the crystal's structure and ground state.", "r²SCAN puts Cu's and Ag's filled d levels too high, so such a compound's gap is typically 1 to 2 eV too narrow, and can close.", "With spin–orbit coupling a gap in r²SCAN is usually too narrow, so it needn't be nearer the real one than the gap without."], "structure": {"cell": {"a": 12.384, "b": 6.399, "c": 6.635, "beta": 117.23}, "sites": [["Cs", "4i", 0.2317, 0, 0.6801], ["Ag", "4i", 0.4162, 0, 0.2736], ["Pb", "2a", 0, 0, 0], ["F", "4i", 0.2195, 0, 0.1306], ["F", "8j", 0.0544, 0.2559, 0.3033]], "relaxed_in": "r²SCAN", "starting_structure": "a calculated one from the Alexandria database"}, "values": {"r²SCAN_gap_without_the_coupling_eV": 3.19, "r²SCAN_gap_with_the_coupling_eV": 3.08, "valence_top_at": "near k = (0.14, 0.36, −0.51)", "conduction_bottom_at": "zone-boundary point k = (0.5, 0.5, 0)", "valence_spin_splitting_meV": 0, "valence_spin_splitting_coefficient_α_eV_Å": 0, "conduction_spin_splitting_meV": 0, "conduction_spin_splitting_coefficient_α_eV_Å": 0}, "ground_state": {"method": "r²SCAN", "program": "dft", "energy_above_hull_meV_per_atom": 69, "magnetic_order": "none"}, "notes_on_the_results": {"notes": ["Without the coupling, neither edge is a threefold level that lies clear of the other bands, so no split-off energy is given."]}, "run_times": {"this_property": ["r²SCAN+SOC single point with band energies (11 atoms, 48 k-points, with a search for the band edges over many further k-points): 21 s on 16 vCPUs (Intel Xeon)."]}}